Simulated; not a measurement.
{"formula": "Y2ScN3", "space_group": "P-3m1", "property": "point defect", "of": {"defect": "Mg on Sc's site"}, "method": {"name": "HSE06 supercell at one k-point, with the atoms held where r²SCAN left them after a search in PBEsol, and corrected for its size", "program": "VASP 6.6.1, with our DFT code for the band gap and the permittivities, and pydefect 0.10.1 for the correction", "known_error": "Only two deep acceptors' levels were checked, which were 0.06 and 0.13 eV deeper than measured."}, "notes": ["Charges from +1 to −1 were calculated, in a supercell of 54 atoms whose images lie 10.1 Å apart. There, at one mean-value k-point, away from Γ, VASP relaxed nine defect structures with PBEsol, and then, with r²SCAN, the best at each charge that the defect held. A relaxation stops, often at its first step in the second functional, once it is predicted to gain under 4 meV more in the first or 8 meV in the second, and that gain is counted. One that runs out of steps may have up to 50 meV left. The size correction (after Kumagai and Oba) uses a static permittivity of 67 to 70 by axis.", "Only the nearest neighbours are listed, so longer bonds may be left out.", "A shallow level's depth isn't the hybrid's own, since the model takes its mass and permittivity from the study in r²SCAN."], "caution": "Some of these results are doubtful; see the notes after them.", "values": {"host_band_gap_eV": 0.99, "stable_charges": [0, -1], "transition_levels": [{"charges": "0/-1", "above_valence_band_eV": 0.0, "below_conduction_band_eV": 0.99, "kind": "shallow acceptor"}]}, "structure": {"cell": {"a": 3.373, "c": 8.256}, "sites": [["Y", "2d", "1/3", "2/3", 0.3266], ["Sc", "1a", 0, 0, 0], ["N", "1b", 0, 0, 0.5], ["N", "2d", "1/3", "2/3", 0.8458]], "relaxed_in": "r²SCAN", "starting_structure": "a calculated one from the Open Quantum Materials Database"}, "ground_state": {"method": "r²SCAN", "program": "our DFT code", "energy_above_hull_meV_per_atom": 51, "magnetic_order": "none"}, "notes_on_the_results": {"notes": ["VASP then ran HSE06 on two of the defect's structures and on the perfect cell, with the atoms held. Those are the states that were stable in r²SCAN or might become so, and the hybrid hasn't tested any other charge. The valence-band top is the perfect cell's highest level, moved by r²SCAN's step from its k-point to the true top, and the gap of 1.0 eV is HSE06's by our DFT code.", "As the Fermi level rises through the gap, the defect's charge goes from 0 to −1. (0/−1) is shallow: no deeper state of its hole was found, and a hydrogen-like model with a calculated band mass of 0.46 free-electron masses binds it by under 0.01 eV. No positive state was found to be stable in the gap.", "Counting from the valence-band top, the study from r²SCAN's energies, in the same gap, has (0/−1) shallow, under 0.01 eV from the valence-band top by a hydrogen-like model.", "At a charge of −1, it has 6 N at 2.38 Å, where Sc had 6 N at 2.33 Å.", "In HSE06 some of the charge is in a band at a charge of 0, so that state is left out.", "These further numbers aren't settled. A state at a charge of 0 isn't counted, since some of the charge is in a band. If it is counted, then by HSE06's own states, at 0 and −1, (0/−1) lies 0.11 eV inside the valence band. The energy of so spread a hole depends on the cell. At its one k-point, the perfect crystal's highest filled level lies 0.38 eV below the valence-band top, and the hole gains up to 0.18 eV by exchange with itself.", "The remaining notes are on the crystal's structure and ground state.", "In r²SCAN, a gap as narrow as this crystal's is often half the real one, or less."]}, "run_times": {"this_property": ["Our DFT code, r²SCAN single point (6 atoms, 144 k-points): 4 s on 4 vCPUs (Intel Xeon 6975P-C).", "Our DFT code, HSE06 single point with band energies (6 atoms, 243 k-points, bands at 1 k-point): 21 s on 16 vCPUs (AMD EPYC).", "Our DFT code, r²SCAN single point with band energies (6 atoms, 243 k-points, bands at 4 k-points): 7 s on 4 vCPUs (Intel Xeon Platinum 8488C).", "Our DFT code, r²SCAN DFPT Γ-point phonons, permittivity and Born charges with their ground state (6 atoms, 243 k-points, 1,125-point k-mesh for the density and further k-points of its own for the field's response): 87 s on 4 vCPUs (AMD EPYC 9R45).", "pydefect, finite-size charge corrections, 10 runs: 1 to 3 s each on 4 vCPUs (AMD EPYC), summing to 20 s.", "Its runs, timed or not, include those on the perfect crystal, and the semilocal search for the defect's structures."]}}